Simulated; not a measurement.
{"formula": "MnPSe3", "space_group": "C2/m", "property": "phonon spectrum", "method": {"name": "harmonic phonons by finite displacements in r²SCAN+rVV10", "program": "The DFT code for the forces and phonopy 4.13 for the dynamical matrices, with our own scripts for the force constants, their interpolation and the sums", "known_error": "In our tests of r²SCAN on magnetic insulators, mostly with a U, the highest optical frequency at Γ, without any longitudinal shift, was typically 1% from the measured one and at worst 35% (17 crystals), and the entropy, which lacks the spins' part, up to 22% too low (4). Those tests had phonopy's usual interpolation, and not this one, which hasn't been tested against measurement. It's least sure for the softest sound waves, which it can make too stiff or too soft, and so for the displacements, above all in layers, chains or molecules."}, "notes": ["The force constants are from frozen waves at 6 distinct wavevectors, on a superlattice that is at least 12 Å across.", "The LO–TO splitting is from Born charges and ε∞ found by perturbation theory with PBEsol+U, on the crystal as relaxed in PBEsol+U, with a U of 3.9 eV on Mn, so the longitudinal modes and the highest frequency are less sure than the rest.", "The sums over the modes are given whether or not the crystal survives to each temperature, and leave out anharmonicity, thermal expansion and the spins' part.", "An instability between the calculated wavevectors could be missed, as could a weak one to a uniform strain.", "The Debye temperature is that of a Debye spectrum with the same mean frequency, and can lie far from the usual one, which rests on the sound waves.", "Wavevectors q are in the reciprocal axes of the conventional cell. After ≡ comes the shortest equivalent one.", "The remaining notes are on the crystal's structure and ground state.", "Without a U, the gap in r²SCAN+rVV10 of a compound with moments on an open d shell can be several times too narrow.", "r²SCAN+rVV10 can choose the wrong magnetic order, or give one to a crystal that really has none."], "caution": "Some of these results are doubtful; see the notes after them.", "values": {"has_imaginary_modes": false, "highest_frequency_cm-1": 487, "optical_frequencies_at_gamma_cm-1": [51, 78, 78, 105, 105, 108, 109, 114, 124, 128, 130, 146, 152, 154, 155, 157, 158, 167, 169, 205, 219, 307, 436, 437, 445, 446, 486], "frequencies_at_zone_boundary_cm-1": {"q = (0, 0, 1/2)": [20, 21, 44, 52, 77, 77, 104, 104, 107, 110, 113, 125, 129, 131, 140, 153, 153, 156, 157, 158, 168, 168, 209, 219, 310, 436, 437, 445, 446, 486], "q = (1, 0, 1/2) ≡ (0, 1, 1/2)": [49, 56, 73, 75, 76, 82, 83, 94, 108, 110, 116, 126, 130, 135, 136, 148, 154, 156, 162, 165, 173, 174, 183, 217, 305, 449, 453, 455, 460, 486], "q = (1/2, 1/2, 1/2)": [51, 54, 73, 74, 75, 81, 83, 96, 107, 110, 118, 126, 130, 135, 136, 148, 154, 156, 162, 164, 173, 175, 182, 218, 305, 450, 453, 457, 457, 487], "q = (1, 0, 0) ≡ (0, 1, 0)": [52, 52, 69, 73, 75, 81, 84, 98, 106, 113, 117, 125, 132, 135, 138, 146, 155, 157, 162, 163, 175, 178, 180, 217, 304, 445, 453, 458, 461, 486], "q = (1/2, 1/2, 0)": [52, 52, 70, 73, 75, 82, 85, 97, 107, 114, 116, 125, 132, 135, 136, 147, 154, 158, 162, 164, 173, 176, 182, 217, 304, 447, 449, 460, 462, 485]}, "dispersion_cm-1": {"(ζ, 0, 0)": {"ζ = 0": [0, 0, 0, 51, 78, 78, 105, 105, 108, 109, 114, 124, 130, 134, 146, 152, 154, 155, 158, 167, 169, 177, 205, 219, 307, 437, 445, 446, 451, 486], "ζ = 1/2*": [47, 58, 65, 76, 77, 85, 87, 92, 103, 110, 119, 128, 132, 135, 142, 147, 151, 155, 162, 169, 170, 174, 185, 216, 304, 450, 450, 458, 460, 485], "ζ = 1": [52, 52, 69, 73, 75, 81, 84, 98, 106, 113, 117, 125, 132, 135, 138, 146, 155, 157, 162, 163, 175, 178, 180, 217, 304, 445, 453, 458, 461, 486]}, "(0, ζ, 0)": {"ζ = 0": [0, 0, 0, 51, 78, 78, 105, 105, 108, 109, 114, 124, 128, 136, 146, 152, 154, 155, 157, 167, 169, 179, 205, 219, 307, 437, 445, 446, 452, 486], "ζ = 1/2*": [24, 42, 54, 62, 80, 80, 96, 96, 110, 111, 121, 121, 129, 133, 141, 148, 155, 157, 162, 164, 170, 179, 194, 218, 305, 444, 447, 452, 457, 486], "ζ = 1": [52, 52, 69, 73, 75, 81, 84, 98, 106, 113, 117, 125, 132, 135, 138, 146, 155, 157, 162, 163, 175, 178, 180, 217, 304, 445, 453, 458, 461, 486]}, "(0, 0, ζ)": {"ζ = 0": [0, 0, 0, 51, 78, 78, 105, 105, 108, 109, 114, 124, 129, 130, 146, 152, 154, 155, 157, 158, 167, 169, 208, 219, 310, 437, 437, 445, 446, 486], "ζ = 1/4*": [14, 15, 31, 51, 77, 78, 104, 105, 108, 110, 112, 125, 129, 130, 144, 153, 153, 155, 157, 158, 168, 168, 209, 219, 310, 437, 437, 445, 446, 486], "ζ = 1/2": [20, 21, 44, 52, 77, 77, 104, 104, 107, 110, 113, 125, 129, 131, 140, 153, 153, 156, 157, 158, 168, 168, 209, 219, 310, 436, 437, 445, 446, 486]}}, "density_of_states": {"bin_width_cm-1": 25, "percent_of_modes": [0, 4, 8, 13, 13, 15, 19, 4, 4, 0, 0, 0, 3, 0, 0, 0, 0, 5, 8, 3]}, "mean_frequency_cm-1": 185, "mean_frequency_by_element_cm-1": {"Mn": 130, "P": 378, "Se": 140}, "debye_temperature_of_the_mean_frequency_K": 356, "widest_gap_cm-1": 126, "branch_groups": [{"branches": 24, "range_cm-1": [0, 219], "kinetic_energy_percent": {"Se": 70, "Mn": 25}}, {"branches": 1, "range_cm-1": [304, 310], "kinetic_energy_percent": {"P": 56, "Se": 42}}, {"branches": 4, "range_cm-1": [436, 462], "kinetic_energy_percent": {"P": 83, "Se": 16}}, {"branches": 1, "range_cm-1": [485, 487], "kinetic_energy_percent": {"P": 96}}], "zero_point_energy_meV_per_atom": 34.5, "vibrational_free_energy_meV_per_atom": {"50 K": 34, "100 K": 29, "200 K": 9, "298 K": -22, "600 K": -159, "1000 K": -399}, "vibrational_entropy_J_per_K_mol_atoms": {"50 K": 4.5, "100 K": 12.9, "200 K": 25.8, "298 K": 34.5, "600 K": 51.1, "1000 K": 63.6}, "isochoric_heat_capacity_J_per_K_mol_atoms": {"50 K": 8.4, "100 K": 15.7, "200 K": 20.9, "298 K": 22.8, "600 K": 24.3, "1000 K": 24.7}, "isochoric_specific_heat_at_298_K_J_per_g_K": 0.353, "mean_on_site_force_constant_N_per_m": {"Mn": 63, "P": 296, "Se": 122}, "rms_displacement_along_one_axis_at_298_K_Å": {"Mn": 0.128, "P": 0.097, "Se": 0.11}, "rms_displacement_along_one_axis_at_0_K_Å": {"Mn": 0.054, "P": 0.046, "Se": 0.045}, "rms_displacement_by_axis_at_298_K_Å": {"Mn": {"a": 0.117, "b": 0.116, "c": 0.146}, "P": {"a": 0.089, "b": 0.089, "c": 0.108}, "Se": {"a": 0.105, "b": 0.105, "c": 0.119}}}, "measured": ["Measured on MnPSe3 (rhombohedral layered, paramagnetic, R-3): highest zone-centre phonon 506 cm⁻¹ (90 K, Raman spectroscopy)."], "structure": {"cell": {"a": 6.347, "b": 11.002, "c": 7.074, "beta": 107.01}, "sites": [["Mn", "4g", 0, 0.1673, 0], ["P", "4i", 0.4463, 0, 0.8356], ["Se", "4i", 0.2483, 0, 0.2501], ["Se", "8j", 0.2483, 0.3336, 0.2515]], "relaxed_in": "r²SCAN+rVV10", "starting_structure": "a calculated one from the Open Quantum Materials Database"}, "ground_state": {"method": "r²SCAN+rVV10", "program": "dft", "energy_above_hull_meV_per_atom": 0, "magnetic_order": "antiferromagnetic"}, "notes_on_the_results": {"notes": ["For the interpolation, each force constant, apart from the dipoles' part, which is summed by Ewald's method, is shared among its pair's periodic images, with weights that fall as the seventh power of their distance, and the shares are then adjusted to meet Born and Huang's conditions of rotational invariance and zero stress. That leaves the modes at the superlattice's own wavevectors as they were calculated.", "The optical frequencies at Γ are without the shift of the longitudinal modes, which takes none above the highest.", "The zone's boundary is listed only where a wave doubles the cell. The softest mode there has 73% of its kinetic energy on Se and 18% on Mn, and moves the atoms mostly along a.", "The displacements are rough, since they rest on long waves that slide layers, chains or molecules past one another.", "The forces are those of its calculated antiferromagnetic order at 0 K.", "The dispersion's lines are in the reciprocal axes of the conventional cell, and run from Γ up to the wave that doubles the primitive cell. A point with * is interpolated, which is least sure for the lowest branches, and can make a real mode imaginary, or an imaginary one real. At ζ = 0 the longitudinal modes have their shift for that direction."]}, "run_times": {"this_property": ["r²SCAN+rVV10 single point, 77 runs (spin-polarised): from 20 s (10 atoms, 128 k-points) to 2.9 min (20 atoms, 64 k-points) on 16 vCPUs, summing to 1.7 h.", "PBEsol+U single point (10 atoms, 45 k-points, spin-polarised): 22 s on 4 vCPUs (Intel Xeon).", "PBEsol+U relaxation (10 atoms, 45 k-points, spin-polarised, 8 steps): 65 s on 4 vCPUs (Intel Xeon).", "PBEsol+U relaxation (10 atoms, 160 k-points, spin-polarised, 2 steps): 30 s on 16 vCPUs (Intel Xeon).", "PBEsol+U single point with band energies, 3 runs (10 atoms, 160 k-points, spin-polarised): from 15 s (bands at 37 k-points) to 39 s (bands at 62 k-points) on 16 vCPUs, summing to 92 s.", "PBEsol+U single point with band energies, 2 runs (10 atoms, 160 k-points, bands at 10 k-points, spin-polarised): 63 to 89 s each on 4 vCPUs (Intel Xeon).", "PBEsol+U DFPT permittivity and Born charges with their ground state (10 atoms, 80 k-points, 7×7×7 k-mesh for the density and further k-points of its own for the field's response, spin-polarised): 6.0 min on 16 vCPUs (Intel Xeon).", "phonopy, phonon spectrum and thermal properties from given force constants (10 atoms): 3 s on 4 vCPUs (AMD EPYC).", "phonopy, phonon spectrum and thermal properties from given force constants (10 atoms): 31 s on 1 vCPU (Intel Xeon).", "phonopy, phonon density of states from given force constants (10 atoms): 12 s on 1 vCPU (Intel Xeon).", "phonopy, phonon dispersion from given force constants (10 atoms): 1 s on 1 vCPU (Intel Xeon).", "Together these used 29 vCPU-hours."]}}